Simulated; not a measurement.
{"formula": "Ru2MoGa", "space_group": "Fm-3m", "property": "plasma frequency and Fermi velocity", "method": {"name": "r²SCAN", "program": "The DFT code and BoltzTraP2 26.3.1", "known_error": "In our tests on 28 metals, its plasma frequencies missed the measured ones by 13% in the median and were mostly too high, most of all in the magnets Fe and FeSn, at 1.7 and 2.6 times the measured."}, "notes": ["BoltzTraP2 interpolated the bands from 180 irreducible k-points. The sums over the Fermi surface are at 300 K, without spin–orbit coupling, averaged over magnetic domains. The plasma frequency is Drude's, unscreened. All electrons are taken to have one mean free path λ, which isn't calculated. Correlations that make electrons heavier are left out.", "These are the figures of the magnetic order that is given, and can change much with that order.", "The remaining notes are on the crystal's structure and ground state.", "r²SCAN can give a metal moments that are too large, or that the real one lacks, and can choose the wrong order."], "structure": {"cell": {"a": 6.095}, "sites": [["Ru", "8c", 0.25, 0.25, 0.25], ["Mo", "4a", 0, 0, 0], ["Ga", "4b", 0.5, 0.5, 0.5]], "relaxed_in": "r²SCAN", "starting_structure": "a calculated one from the Alexandria database"}, "values": {"plasma_frequency_eV": 2.53, "rms_fermi_velocity_1e5_m_per_s": 2.61, "resistivity_times_mean_free_path_1e-16_ohm_m2": 20.7}, "ground_state": {"method": "r²SCAN", "program": "dft", "energy_above_hull_meV_per_atom": 63, "magnetic_order": "antiferromagnetic"}, "notes_on_the_results": {"notes": ["On their own k-mesh, these sums have 0.51 states per eV and atom at the Fermi level."]}, "run_times": {"this_property": ["r²SCAN single point with band energies, 3 runs (8 atoms, 2,048 k-points, spin-polarised): from 21 s (bands at 180 k-points) to 36 s (bands at 320 k-points) on 16 vCPUs (Intel Xeon), summing to 87 s.", "BoltzTraP2, band interpolation and Boltzmann transport, 2 runs (8 atoms, 16 bands): 5 s (180 irreducible k-points) and 6 s (75 irreducible k-points) on 4 vCPUs (AMD EPYC).", "Together these used 24 vCPU-minutes."]}}